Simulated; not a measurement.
{"formula": "Sr3Mo2O7", "space_group": "Immm", "property": "pair of antisites", "of": {"defect": "Mo and Sr on each other's sites", "charge": 0}, "method": {"name": "r²SCAN+U (U = 2.7 eV on Mo) supercell, relaxed in a fixed cell", "program": "dft", "known_error": "It wasn't checked against measurement; in our tests larger cells changed it by up to 0.52 eV, and may change it by more where the two atoms aren't neighbours or leave their sites."}, "notes": ["An element's sites are numbered in the order in which the structure lists them.", "The remaining notes are on the crystal's structure and ground state.", "r²SCAN+U can choose the wrong magnetic order, or give one to a crystal that really has none.", "With a U, an order of the d orbitals can distort a crystal far more than it really does."], "caution": "Some of these results are doubtful; see the notes after them.", "values": {"energy_to_exchange_two_nearby_atoms_eV": null}, "structure": {"cell": {"a": 3.899, "b": 4.048, "c": 20.863}, "sites": [["Sr", "2a", 0, 0, 0], ["Sr", "4i", 0, 0, 0.1868], ["Mo", "4i", 0, 0, 0.4016], ["O", "2c", 0.5, 0.5, 0], ["O", "4i", 0, 0, 0.3028], ["O", "4j", 0.5, 0, 0.0974], ["O", "4j", 0.5, 0, 0.4024]], "relaxed_in": "r²SCAN+U (U = 2.7 eV on Mo)", "starting_structure": "a calculated one from the Materials Project"}, "ground_state": {"method": "r²SCAN+U", "program": "dft", "energy_above_hull_meV_per_atom": 19, "magnetic_order": "antiferromagnetic", "kind_of_order_is_decided_in_this_method": false}, "notes_on_the_results": {"notes": ["Those differ slightly, which adds to the error of any difference between the runs, and can by itself fail a check.", "Its energy isn't settled. The crystal itself has a lower form, into which the defect lets it relax. With both atoms back on their own sites, the supercell of 96 atoms relaxes to 14 meV per atom under the crystal, or 1.36 eV in all. There O has moved furthest, by 0.23 Å, and to within 0.1 Å the space group is Cm. It changes the moments of atoms over 5.1 Å away by up to 0.4 μB, so the supercell has left the crystal's magnetic state. In a supercell of 96 atoms that repeats every 11.2 Å, the calculation gave 4.39 eV for the exchange of Mo–Sr2 (3.36 Å). The swap is set against the supercell relaxed without it, which lies 1.36 eV under the undistorted crystal. The cell's net moment changed by 2.00 μB. A lone swap's energy in this crystal may be very different, so nothing here counts as a value. A learned potential (PET-OMat) finds the crystal itself ready to distort, as DFT does, so DFT started from the undistorted crystal. Other minima weren't looked for, and one may be lower.", "The remaining notes are on the crystal's structure and ground state.", "The crystal's relaxation began in space group I4/mmm with 12 atoms in the primitive cell, and didn't keep that symmetry.", "Another structure of this formula, one built by analogy in space group P1, lies 18 meV per atom below the crystal.", "The magnetic order is in doubt, since the runs that ranked the orders may have filled the orbitals differently.", "The crystal comes out as a metal with its U, which suits insulators: a U favours moments, and an order of charges or orbitals that would open a gap can be missed."]}, "run_times": {"this_property": ["The learned potential PET-OMat, relaxations of a supercell with an antisite pair (96 atoms, 2 defect positions): 68 s on 16 vCPUs (AMD EPYC).", "r²SCAN+U relaxation in a fixed cell, 3 runs (96 atoms, 18 k-points, spin-polarised): from 18 min (8 steps) to 33 min (15 steps) on 16 vCPUs (Intel Xeon), summing to 73 min.", "r²SCAN+U single point, 2 runs (96 atoms, 18 k-points, spin-polarised): 23 to 29 min each on 16 vCPUs (Intel Xeon).", "r²SCAN+U single point (96 atoms, 120 k-points, spin-polarised): 1.7 h on 32 vCPUs (Intel Xeon).", "r²SCAN+U single point, 2 runs (24 atoms, spin-polarised): 17 s (72 k-points) and 73 s (480 k-points) on 16 vCPUs (Intel Xeon).", "r²SCAN+U single point (96 atoms, 120 k-points, spin-polarised): 56 min on 32 vCPUs (Intel Xeon).", "Together these used 120 vCPU-hours.", "Its runs, timed or not, include those on the perfect crystal."]}}